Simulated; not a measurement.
{"formula": "Y3Mg3PdZn2", "space_group": "P-62m", "property": "plasma frequency and Fermi velocity", "method": {"name": "r²SCAN", "program": "The DFT code and BoltzTraP2 26.3.1", "known_error": "In our tests on 28 metals, its plasma frequencies missed the measured ones by 13% in the median and were mostly too high, most of all in the magnets Fe and FeSn, at 1.7 and 2.6 times the measured."}, "notes": ["BoltzTraP2 interpolated the bands from 576 irreducible k-points. The sums over the Fermi surface are at 300 K, without spin–orbit coupling. The plasma frequency is Drude's, unscreened. All electrons are taken to have one mean free path λ, which isn't calculated. Correlations that make electrons heavier are left out."], "structure": {"cell": {"a": 7.505, "c": 4.141}, "sites": [["Y", "3f", 0.4094, 0, 0], ["Mg", "3g", 0.7601, 0, 0.5], ["Pd", "1a", 0, 0, 0], ["Zn", "2d", "1/3", "2/3", 0.5]], "relaxed_in": "r²SCAN", "starting_structure": "a calculated one from the Open Quantum Materials Database"}, "values": {"plasma_frequency_eV": 3.55, "rms_fermi_velocity_1e5_m_per_s": 3.18, "resistivity_times_mean_free_path_1e-16_ohm_m2": 13.6, "lowest_plasma_frequency_eV": 3.0, "highest_plasma_frequency_eV": 4.45, "resistivity_times_mean_free_path_along_best_axis_1e-16_ohm_m2": 8.77, "resistivity_times_mean_free_path_along_worst_axis_1e-16_ohm_m2": 18.9}, "ground_state": {"method": "r²SCAN", "program": "dft", "energy_above_hull_meV_per_atom": 13, "magnetic_order": "none"}, "notes_on_the_results": {"notes": ["The plasma frequency is 3.00 eV in the ab plane and 4.45 along c, with a root mean square of 3.55. On their own k-mesh, these sums have 1.07 states per eV and atom at the Fermi level.", "The resistivity times λ is 18.9 × 10⁻¹⁶ Ω m² in the ab plane and 8.77 along c, with a harmonic mean of 13.6."]}, "run_times": {"this_property": ["r²SCAN single point with band energies (9 atoms, 270 k-points, bands at 42 k-points): 19 s on 4 vCPUs (AMD EPYC).", "r²SCAN single point with band energies, 6 runs (9 atoms, 270 k-points): from 10 s (bands at 108 k-points) to 19 s (bands at 320 k-points) on 16 vCPUs (AMD EPYC), summing to 93 s.", "BoltzTraP2, band interpolation and Boltzmann transport, 4 runs (9 atoms, 6 bands): from 3 s (42 irreducible k-points) to 6 s (576 irreducible k-points) on 4 vCPUs (AMD EPYC), summing to 15 s.", "Together these used 27 vCPU-minutes."]}}